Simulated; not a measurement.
{"formula": "Zr5Pb3Si", "space_group": "P6_3/mcm", "property": "plasma frequency and Fermi velocity", "method": {"name": "r²SCAN", "program": "The DFT code and BoltzTraP2 26.3.1", "known_error": "In our tests on 28 metals, its plasma frequencies missed the measured ones by 13% in the median and were mostly too high, most of all in the magnets Fe and FeSn, at 1.7 and 2.6 times the measured."}, "notes": ["BoltzTraP2 interpolated the bands from 324 irreducible k-points. The sums over the Fermi surface are at 300 K, without spin–orbit coupling. The plasma frequency is Drude's, unscreened. All electrons are taken to have one mean free path λ, which isn't calculated. Correlations that make electrons heavier are left out."], "values": {"plasma_frequency_eV": 2.63, "rms_fermi_velocity_1e5_m_per_s": 3.13, "resistivity_times_mean_free_path_1e-16_ohm_m2": 23.7, "lowest_plasma_frequency_eV": 2.11, "highest_plasma_frequency_eV": 3.44, "resistivity_times_mean_free_path_along_best_axis_1e-16_ohm_m2": 15.8, "resistivity_times_mean_free_path_along_worst_axis_1e-16_ohm_m2": 31.5}, "structure": {"cell": {"a": 8.78, "c": 5.939}, "sites": [["Zr", "4d", "1/3", "2/3", 0], ["Zr", "6g", 0.2543, 0, 0.25], ["Pb", "6g", 0.6054, 0, 0.25], ["Si", "2b", 0, 0, 0]], "relaxed_in": "r²SCAN", "starting_structure": "a calculated one from the Materials Project"}, "ground_state": {"method": "r²SCAN", "program": "dft", "energy_above_hull_meV_per_atom": 0, "magnetic_order": "none"}, "notes_on_the_results": {"notes": ["The plasma frequency is 2.11 eV in the ab plane and 3.44 along c, with a root mean square of 2.63. On their own k-mesh, these sums have 0.60 states per eV and atom at the Fermi level.", "The resistivity times λ is 31.5 × 10⁻¹⁶ Ω m² in the ab plane and 15.8 along c, with a harmonic mean of 23.7."]}, "run_times": {"this_property": ["r²SCAN single point with band energies, 7 runs (18 atoms, 175 k-points): from 11 s (bands at 30 k-points) to 42 s (bands at 320 k-points) on 16 vCPUs (AMD EPYC), summing to 3.4 min.", "BoltzTraP2, band interpolation and Boltzmann transport, 4 runs (18 atoms, 9 bands): from 4 s (30 irreducible k-points) to 6 s (324 irreducible k-points) on 4 vCPUs (AMD EPYC), summing to 19 s.", "Together these used 56 vCPU-minutes."]}}